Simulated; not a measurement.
{"formula": "Ge3TeSe2", "space_group": "P3m1", "property": "surface energy and band edges", "of": {"face": "(1 0 -1 1)", "terminations": ["half a plane of Ge, with Te at 0.41 Å beneath it as cut", "half a plane of Ge, with Se at 0.69 Å, Ge at 1.14 Å and Se at 1.83 Å beneath it as cut"]}, "method": {"name": "r²SCAN+rVV10 on a slab", "program": "dft"}, "notes": ["The cut leaves half of one plane on each side, and a face that ends in a whole plane can have very different values.", "The slab's two sides differ, so its energy and stress are their means, and any pair of numbers is in the order of the terminations.", "The slab is bare and stoichiometric. A learned potential (PET-OMat) chose its cut.", "The values leave out spin–orbit coupling.", "The remaining notes are on the crystal's structure and ground state.", "Without spin–orbit coupling, a narrow gap in r²SCAN+rVV10 of a compound of Sb, Te, Hg or Tl can be too wide as well as too narrow.", "With spin–orbit coupling a gap in r²SCAN+rVV10 is usually too narrow, so it needn't be nearer the real one than the gap without."], "caution": "Some of these results are doubtful; see the notes after them.", "values": {"mean_surface_energy_J_per_m2": null, "ionisation_energy_eV": null, "electron_affinity_eV": null}, "structure": {"cell": {"a": 4.007, "c": 10.456}, "sites": [["Ge", "1a", 0, 0, 0], ["Ge", "1b", "1/3", "2/3", 0.323], ["Ge", "1c", "2/3", "1/3", 0.6801], ["Te", "1a", 0, 0, 0.4702], ["Se", "1b", "1/3", "2/3", 0.8038], ["Se", "1c", "2/3", "1/3", 0.1246]], "relaxed_in": "r²SCAN+rVV10", "starting_structure": "a calculated one from the Open Quantum Materials Database", "slab": {"atoms": 84, "thickness_A": 23.1, "surface_cell": {"a": 8.01, "b": 11.2, "gamma": 79.7}}}, "ground_state": {"method": "r²SCAN+rVV10", "program": "dft", "energy_above_hull_meV_per_atom": 55, "magnetic_order": "none"}, "notes_on_the_results": {"notes": ["As cut, the slab seems to have an electric field inside, from a polar cut or from charge that passes between its sides, and it wasn't relaxed. Another termination of this face needn't have one. Such a field tilts a slab's levels, and makes its energy depend on its thickness. So its figures are unreliable, and none is given as a value.", "The cut breaks 7.9 Ge–Se (2.65 to 3.11 Å) and 5.7 Ge–Te (2.78 to 3.19 Å) bonds per nm², besides 2.3 Ge–Se (3.09 Å) contacts, for the two new faces together."], "on_the_method": {"known_error": "None applies, since it gives no value."}}, "run_times": {"this_property": ["The learned potential PET-OMat, first guess at the structure, which DFT may not use (6 atoms): 12 s on 4 vCPUs (Intel Xeon).", "The learned potential PET-OMat, screening and relaxations of candidate slabs, 6 runs (at most 128 atoms): from 22 s (1 face) to 2.7 min (13 faces) on 16 vCPUs, summing to 6.8 min.", "r²SCAN+rVV10 single point, 31 runs: from 8 s (6 atoms, 1,372 k-points) to 4.8 min (84 atoms, 35 k-points, cell with vacuum) on 16 vCPUs (AMD EPYC), summing to 42 min.", "r²SCAN+rVV10 single point, 4 runs: from 10 s (6 atoms, 196 k-points) to 18 s (6 atoms, 210 k-points) on 4 vCPUs (AMD EPYC), summing to 54 s.", "r²SCAN+rVV10 single point, 4 runs: from 31 s (12 atoms, 132 k-points) to 54 s (6 atoms, 255 k-points) on 4 vCPUs, summing to 2.8 min.", "r²SCAN+rVV10 relaxation in a fixed cell, 6 runs (cell with vacuum): from 53 s (36 atoms, 12 k-points, 6 steps) to 6.2 min (84 atoms, 9 k-points, 12 steps) on 16 vCPUs (AMD EPYC), summing to 16 min.", "r²SCAN+rVV10 single point with band energies, 3 runs (bands at 17 k-points, cell with vacuum): from 99 s (54 atoms, 15 k-points) to 5.7 min (84 atoms, 12 k-points) on 16 vCPUs (AMD EPYC), summing to 11 min.", "r²SCAN+rVV10 single point with band energies (6 atoms, 144 k-points, bands at 1 k-point): 7 s on 4 vCPUs (AMD EPYC).", "HSE06 single point with band energies, 2 runs (6 atoms, 144 k-points): 24 s (bands at 1 k-point) and 34 s (bands at 5 k-points) on 16 vCPUs (AMD EPYC).", "HSE06 single point, 3 runs (cell with vacuum): from 2.9 min (36 atoms, 6 k-points) to 3.4 min (60 atoms, 4 k-points) on 16 vCPUs (AMD EPYC), summing to 9.6 min.", "Together these used 23 vCPU-hours.", "These runs were for 11 cuts of its faces together."]}}